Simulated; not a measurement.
{"formula": "TiNBr", "space_group": "Pmmn", "property": "point defect", "of": {"defect": "Ti vacancy"}, "method": {"name": "HSE06 supercell at one k-point, with the atoms held where r²SCAN+rVV10 left them after a search in PBEsol, and corrected for its size", "program": "VASP 6.6.1, with our DFT code for the band gap and the permittivities, and pydefect 0.10.1 for the correction"}, "notes": ["Charges from +4 to −4 were calculated, in a supercell of 48 atoms whose images lie 10.3 Å apart. There, at one mean-value k-point, away from Γ, VASP relaxed 65 defect structures with PBEsol, and then, with r²SCAN+rVV10, the best at each charge that the defect held. A relaxation stops, often at its first step in the second functional, once it is predicted to gain under 4 meV more in the first or 8 meV in the second, and that gain is counted. One that runs out of steps may have up to 50 meV left. The size correction (after Kumagai and Oba) uses a static permittivity of 5 to 78 by axis.", "At a charge of −2 or above, the vacancy's holes can bond the anions around it in many ways. So further starting structures brought those anions together, or moved one towards the empty site. The most promising new structures, if any, were also relaxed in r²SCAN+rVV10, and count where it finds them clearly lower. A still lower one isn't ruled out.", "Only the nearest neighbours are listed, so longer bonds may be left out."], "caution": "Some of these results are doubtful; see the notes after them.", "structure": {"origin_choice": 2, "cell": {"a": 3.354, "b": 3.913, "c": 8.333}, "sites": [["Ti", "2a", 0.25, 0.25, 0.0903], ["N", "2b", 0.25, 0.75, 0.041], ["Br", "2b", 0.25, 0.75, 0.6718]], "relaxed_in": "r²SCAN+rVV10", "starting_structure": "a measured one from the Crystallography Open Database"}, "values": {"host_band_gap_eV": 1.6}, "ground_state": {"method": "r²SCAN+rVV10", "program": "our DFT code", "energy_above_hull_meV_per_atom": 0, "magnetic_order": "none"}, "notes_on_the_results": {"notes": ["VASP then ran HSE06 on ten of the defect's structures and on the perfect cell, with the atoms held. Those are the states that were stable in r²SCAN or might become so, and the hybrid hasn't tested any other charge. The valence-band top is the perfect cell's highest level, moved by r²SCAN's step from its k-point to the true top, and the gap of 1.6 eV is HSE06's by our DFT code.", "As the Fermi level rises through the gap, the defect's charge goes from +4 to +2, then −4. (+4/+2) lies 0.70 eV above the valence-band top and 0.90 eV below the conduction-band bottom. It takes more than one electron at once (negative U), and there the charge +3 lies 0.51 eV higher. (+2/−4) lies 1.11 eV above the valence-band top and 0.49 eV below the conduction-band bottom. It takes more than one electron at once (negative U), and there the charge +1 lies 0.23 eV higher, 0 lies 0.33 eV higher, −1 lies 0.76 eV higher, −2 lies 0.76 eV higher and −3 lies 0.60 eV higher.", "Counting from the valence-band top, the study from r²SCAN+rVV10's energies, in the same gap, has (+4/+2) at 0.52 eV; (+2/−4) at 0.97 eV.", "At a charge of −4, its 4 nearest N (at first 2.00 Å away) move by 0.1 to 0.3 Å outwards. At a charge of +2, one N atom nearby moves 1.1 Å towards the site, and then has 1 N at 1.13 Å, while one other N atom moves 0.7 Å towards the site. At a charge of +4, one N atom nearby moves 2.4 Å, into the empty site, and then has 2 N at 1.17 to 1.20 Å.", "At a charge of +2, HSE06 leaves a force of 1.8 eV/Å, net of any in the perfect cell, on an atom, so that state might gain up to some tenths of an eV by relaxing.", "The remaining notes are on the crystal's structure and ground state.", "At its size, the gap in r²SCAN+rVV10 is typically 20 to 40% too narrow, by our tests, and can be under half the real one."], "on_the_method": {"known_error": "This sort of defect wasn't checked systematically, but donors' levels deeper than 0.1 eV were 0.3 eV from measured ones on average, and anion vacancies' 0.5 eV."}}, "run_times": {"this_property": ["Our DFT code, r²SCAN single point, 2 runs (6 atoms): 5 s (336 k-points) and 7 s (80 k-points) on 4 vCPUs.", "Our DFT code, r²SCAN single point with band energies, 2 runs (6 atoms, 210 k-points): 4 s (bands at 12 k-points) and 13 s (bands at 219 k-points) on 4 vCPUs.", "Our DFT code, HSE06 single point (6 atoms, 128 k-points): 12 s on 16 vCPUs (Intel Xeon).", "Our DFT code, r²SCAN single point with band energies (6 atoms, 216 k-points, bands at 4 k-points): 7 s on 4 vCPUs (Intel Xeon).", "Our DFT code, r²SCAN DFPT Γ-point phonons, permittivity and Born charges with their ground state (6 atoms, 210 k-points, 1,666-point k-mesh for the density and further k-points of its own for the field's response): 2.3 min on 16 vCPUs (Intel Xeon).", "pydefect, finite-size charge corrections, 77 runs: 2 to 5 s each on 4 vCPUs, summing to 3.1 min.", "Its runs, timed or not, include those on the perfect crystal, and the semilocal search for the defect's structures."]}}